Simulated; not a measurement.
{"formula": "C10H10Cu3N4O12", "space_group": "P2_1/c", "property": "band gap and magnetic moments under pressure", "method": {"name": "r²SCAN+rVV10, from cells of slightly less and more volume with the shape and atoms relaxed, at 0 K", "program": "dft", "known_error": "In our tests of r²SCAN on nine mostly stiff crystals without moments, the gap's dE/d ln V was on average 1.0 eV from the measured one and its dE/dP 7 meV per GPa, though a soft crystal's error per GPa can be many times that, and those tests say nothing of a magnet's slopes."}, "notes": ["Its molecules, chains or layers are only weakly bound to one another, so the modulus, and any slope per GPa, is rough.", "The remaining notes are on the crystal's structure and ground state.", "r²SCAN binds monovalent Cu in oxides too weakly against divalent Cu and the metal, by about 0.1 eV for each Cu atom in our test against measurement. So it makes Cu₂O unstable against CuO and Cu, though the real one is stable.", "Without a U, the gap in r²SCAN+rVV10 of a compound with moments on an open d shell can be several times too narrow.", "r²SCAN+rVV10 can choose the wrong magnetic order, or give one to a crystal that really has none."], "caution": "Some of these results are doubtful; see the notes after them.", "values": {"gap_slope_with_pressure_meV_per_GPa": -24.0, "gap_slope_with_log_volume_eV": 0.54, "least_direct_gap_slope_with_log_volume_eV": 0.45, "log_moment_slope_with_log_volume": 0.09, "hydrostatic_bulk_modulus_GPa": 22.6}, "structure": {"cell": {"a": 11.614, "b": 9.601, "c": 6.673, "beta": 107.92}, "sites": [["Cu", "2a", 0, 0, 0], ["Cu", "4e", 0.3883, 0.0106, 0.168], ["C", "4e", 0.0337, 0.7261, 0.9005], ["C", "4e", 0.0933, 0.2375, 0.6063], ["C", "4e", 0.1875, 0.1426, 0.6445], ["C", "4e", 0.2867, 0.2257, 0.6522], ["C", "4e", 0.4171, 0.2008, 0.7112], ["O", "4e", 0.0782, 0.6147, 0.8662], ["O", "4e", 0.0918, 0.6567, 0.4378], ["O", "4e", 0.3128, 0.6224, 0.4396], ["O", "4e", 0.3215, 0.5969, 0.9092], ["O", "4e", 0.454, 0.0757, 0.7381], ["O", "4e", 0.4835, 0.1924, 0.2348], ["N", "4e", 0.1345, 0.132, 0.089], ["N", "4e", 0.2518, 0.1392, 0.117], ["H", "4e", 0.1845, 0.0321, 0.6692], ["H", "4e", 0.2284, 0.6422, 0.438], ["H", "4e", 0.2335, 0.5971, 0.8876], ["H", "4e", 0.3488, 0.7151, 0.4424], ["H", "4e", 0.3594, 0.558, 0.049]], "relaxed_in": "r²SCAN+rVV10", "starting_structure": "a measured one from the Crystallography Open Database"}, "ground_state": {"method": "r²SCAN+rVV10", "program": "dft", "energy_above_hull_meV_per_atom": 156, "band_gap_eV": 1.55, "magnetic_order": "ferrimagnetic", "kind_of_order_is_decided_in_this_method": false}, "notes_on_the_results": {"notes": ["With 2% less and more volume (steps of 0.02 in ln V), and the shape and atoms relaxed, in the same magnetic order, the pressure changes by +0.49 and −0.41 GPa, which is a bulk modulus of 22.6 GPa. Each 1% of volume changes a by 0.07%, b by −0.08% and c by 0.92%, and the angles too.", "The r²SCAN+rVV10 gap changes by −12 meV when squeezed and by +10 meV when stretched, so dE/d ln V is 0.54 eV and dE/dP is −24.0 meV per GPa.", "The least direct gap changes by −9 meV when squeezed and by +9 meV when stretched, so its dE/d ln V is 0.45 eV and its dE/dP is −20.0 meV per GPa.", "The integral of the spin density's size, which is 0.08 μB per atom, changes by −0.20% when squeezed and by +0.17% when stretched, so d ln m/d ln V is 0.09. The net moment doesn't change.", "A slope of under 1 eV in the volume is within the method's error, so even its sign is unsure.", "The remaining notes are on the crystal's structure and ground state.", "The magnetic order is undecided, since the lowest states are too close to rank with confidence."]}, "run_times": {"this_property": ["r²SCAN+rVV10 relaxation in a fixed cell, 7 runs (78 atoms, 60 k-points, spin-polarised): from 1.9 min (1 step) to 7.0 min (8 steps) on 16 vCPUs (Intel Xeon), summing to 29 min.", "r²SCAN+rVV10 single point with band energies, 3 runs (78 atoms, 60 k-points, bands at 57 k-points, spin-polarised): 1.9 to 2.4 min each on 16 vCPUs (Intel Xeon), summing to 6.6 min.", "Together these used 9.6 vCPU-hours."]}}